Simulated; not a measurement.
{"formula": "IrSbS", "space_group": "Pca2_1", "property": "second-order optical susceptibility", "method": {"name": "r²SCAN perturbation theory to third order, for the electrons at low frequency with the ions held", "program": "The DFT code for the response for the crystal's structure, with our own scripts for the figures over directions", "known_error": "In our tests on CdTe, ZnGeP₂, GaAs and ZnO, whose gaps in r²SCAN are under 1.5 eV, the largest entries were 1.2, 1.2, 1.35 and 3.2 times those measured with infrared light (ZnO's by Zu et al., arXiv:2304.14532), and a smaller entry was far rougher."}, "notes": ["The response has local fields but no excitons, and keeps r²SCAN's own gap, which is about 1.3 eV on its k-mesh, though a mesh can miss the band edges.", "d is half of χ⁽²⁾, in Voigt's notation with x, y and z along a, b and c. Symmetry, and Kleinman's at low frequency, gives the entries that aren't listed, and all change sign in the inverted crystal.", "A powder's d is Kurtz and Perry's root mean square over orientations, which ignores phase matching. The largest d is a size, without its sign.", "The values leave out spin–orbit coupling.", "The remaining notes are on the crystal's structure and ground state.", "The gap in r²SCAN is typically 20 to 30% too narrow, by our tests."], "structure": {"cell": {"a": 6.079, "b": 6.066, "c": 6.079}, "sites": [["Ir", "4a", 0.0093, 0.2347, 0], ["Sb", "4a", 0.1194, 0.6344, 0.1166], ["S", "4a", 0.118, 0.1266, 0.3795]], "relaxed_in": "r²SCAN", "starting_structure": "a calculated one from the Materials Project"}, "values": {"powder_d_pm_per_V": 17.0, "largest_d_with_pump_and_harmonic_polarised_alike_pm_per_V": 28.7, "light_polarised_for_that_d": "at θ = 54° from z and φ = 90° from x", "d_pm_per_V": {"d32": -24.6, "d31": -5.35, "d33": -1.74}, "refractive_indices_for_light_polarised": {"along a": 3.777, "along b": 3.773, "along c": 3.796}, "miller_ratio_pm_per_V": 0.007}, "ground_state": {"method": "r²SCAN", "program": "dft", "energy_above_hull_meV_per_atom": 0, "magnetic_order": "none"}, "notes_on_the_results": {"notes": ["Miller's ratio is the powder's d over the cube of the mean linear susceptibility. The run bounds its own numerical error at 0.12 pm/V in an entry of d, which leaves out the errors of the cutoff and the PAW data.", "The structure was relaxed with older ones."]}, "run_times": {"this_property": ["r²SCAN DFPT Raman tensors and χ⁽²⁾ with their ground state (12 atoms, 4×4×4 k-mesh, further k-points of its own for the field's response): 6.7 min on 16 vCPUs (Intel Xeon)."]}}